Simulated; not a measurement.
{"formula": "Fe3Al2Si3", "space_group": "P-1", "property": "point defect", "of": {"defect": "P on Si's site", "site": ["Si", "2i", 0.1802, 0.9771, 0.8876]}, "method": {"name": "DD-RSH-CAM supercell at one k-point, with the atoms held where r²SCAN left them after a search in PBEsol, and corrected for its size", "program": "VASP 6.6.1, with our DFT code for the band gap and the permittivities, and pydefect 0.10.1 for the correction", "known_error": "Seventeen donors' levels were 0.19 eV from measured ones on average, but the six deeper than 0.1 eV were 0.4 off and the worst 1.7."}, "notes": ["Those differ slightly, which adds to the error of any difference between the runs, and can by itself fail a check.", "Charges from +3 to −1 were calculated, in a supercell of 80 atoms whose images lie 9.9 Å apart. There, at one mean-value k-point, away from Γ, VASP relaxed 15 defect structures with PBEsol, and then, with r²SCAN, the best at each charge that the defect held. A relaxation stops, often at its first step in the second functional, once it is predicted to gain under 4 meV more in the first or 8 meV in the second, and that gain is counted. One that runs out of steps may have up to 50 meV left. The size correction (after Kumagai and Oba) uses a static permittivity of 37 to 49 by axis, from our DFT code's perturbation theory with r²SCAN. That functional gives this crystal a direct gap of only 0.43 eV, so the permittivity is a rough one, from a coarse k-mesh that avoids the points of high symmetry. Of three sites it is on the one that is lowest at a charge of +1, by 0.06 and 0.08 eV in PBEsol. Its other charges were started only there, and on another site its levels may differ.", "The remaining notes are on the crystal's structure and ground state.", "In an intermetallic compound, boride, carbide or silicide of a transition metal, the gap in r²SCAN can be too wide as well as too narrow."], "caution": "Some of these results are doubtful; see the notes after them.", "structure": {"cell": {"a": 4.561, "b": 6.27, "c": 7.392, "alpha": 101.84, "beta": 106.79, "gamma": 100.59}, "sites": [["Fe", "2i", 0.0392, 0.2913, 0.4143], ["Fe", "2i", 0.1345, 0.3181, 0.0569], ["Fe", "2i", 0.3645, 0.028, 0.2328], ["Al", "2i", 0.0505, 0.6443, 0.272], ["Al", "2i", 0.4135, 0.6749, 0.0511], ["Si", "2i", 0.1802, 0.9771, 0.8876], ["Si", "2i", 0.2752, 0.0411, 0.5322], ["Si", "2i", 0.4582, 0.587, 0.6521]], "relaxed_in": "r²SCAN", "starting_structure": "a measured one from the Crystallography Open Database"}, "values": {"host_band_gap_eV": 0.97, "stable_charges": null, "transition_levels": null}, "ground_state": {"method": "r²SCAN", "program": "our DFT code", "energy_above_hull_meV_per_atom": 0, "magnetic_order": "none"}, "notes_on_the_results": {"notes": ["VASP then ran DD-RSH-CAM on two of the defect's structures and on the perfect cell, with the atoms held. Those are the states that were stable in r²SCAN or might become so, and the hybrid hasn't tested any other charge. The valence-band top is the perfect cell's highest level, moved by r²SCAN's step from its k-point to the true top, and the gap of 1.0 eV is DD-RSH-CAM's by our DFT code. DD-RSH-CAM's share of exact exchange falls from 100% at short range to 4% at long range, which is the inverse of the crystal's electronic permittivity, and is half way between at 0.3 Å. Where a band edge is made of d levels whose shell isn't full, DD-RSH-CAM's gap can be far too wide: by 1 to 3 eV in the monoxides from MnO to NiO (Liu et al., 2020, J. Phys.: Condens. Matter 32, 015502). In our tests it is 0.7 eV too wide in TiO₂, whose shell is empty, and in LiCoO₂, whose cobalt has no moment, it is 6.5 eV where HSE06 gives 4.2.", "In a hybrid, at least one of this crystal's defects came out stable throughout the gap with its spin spread over many atoms. So the host's own atoms probably take moments in any cell that has spin, which then lies far too low beside those that were run without it. No charge or level here is settled.", "The defect seems to be neutral at every Fermi level, with no level found in the gap. No positive state was found to be stable in the gap. No negative state was found to be stable in the gap.", "Counting from the valence-band top, the study from r²SCAN's energies, in HSE06's gap of 1.0 eV, has (+1/0) at 0.48 eV. That puts (+1/0) 0.52 eV below HSE06's conduction-band bottom.", "At a charge of 0, with one unpaired electron, it has 6 Fe at 2.26 to 2.50 Å, 2 Al at 2.45 to 2.67 Å and 1 Si at 2.66 Å, where Si had 6 Fe at 2.31 to 2.49 Å, 2 Al at 2.45 to 2.67 Å and 1 Si at 2.66 Å.", "At a charge of 0, DD-RSH-CAM leaves a force of 1.7 eV/Å, net of any in the perfect cell, on an atom, so that state might gain up to some tenths of an eV by relaxing. At a charge of 0 a carrier has a wide orbital, which in so small a cell gains up to 0.09 eV too much by exchange with itself, so it may be bound that much less.", "In our runs such a defect very seldom keeps an odd electron at every Fermi level, so another stable charge and its level may well have been missed. Only the nearest neighbours are listed, so longer bonds may be left out."]}, "run_times": {"this_property": ["Our DFT code, r²SCAN DFPT permittivity and Born charges with their ground state (16 atoms, 240 k-points, 240-point k-mesh for the density and further k-points of its own for the field's response): 97 s on 16 vCPUs (AMD EPYC).", "Our DFT code, RPA@r²SCAN dielectric matrix at one q-point with its ground state (16 atoms, 4 k-points, 798 empty bands, 150 eV screening cutoff): 12 s on 16 vCPUs (AMD EPYC).", "Our DFT code, DD-RSH-CAM single point (16 atoms, 96 k-points): 6.1 min on 16 vCPUs (Intel Xeon).", "Our DFT code, DD-RSH-CAM's screened stand-in single point with band energies (16 atoms, 96 k-points, bands at 4 k-points): 6.9 min on 16 vCPUs (Intel Xeon).", "Our DFT code, r²SCAN single point (16 atoms, 60 k-points): 6 s on 4 vCPUs (AMD EPYC).", "Our DFT code, HSE06 single point with band energies (16 atoms, 96 k-points, bands at 4 k-points): 4.7 min on 16 vCPUs (Intel Xeon).", "Our DFT code, r²SCAN single point with band energies (16 atoms, 112 k-points, bands at 4 k-points): 5 s on 16 vCPUs (AMD EPYC).", "Our DFT code, r²SCAN DFPT permittivity and Born charges with their ground state (16 atoms, 45 k-points): 81 s on 16 vCPUs (AMD EPYC).", "Our DFT code, r²SCAN DFPT Γ-point phonons with their ground state (16 atoms, 45 k-points): 42 s on 16 vCPUs (Intel Xeon).", "pydefect, finite-size charge corrections, 15 runs: 1 to 2 s each on 4 vCPUs, summing to 29 s.", "Its runs, timed or not, include those on the perfect crystal, and the semilocal search for the defect's structures."]}}